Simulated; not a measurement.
{"formula": "SrReO4F", "space_group": "C2/m", "property": "refractive index and optical absorption", "method": {"name": "r²SCAN by independent particles, moved to HSE06's gap, without excitons, local fields, phonons or spin–orbit coupling", "program": "dft", "known_error": "In our tests on 54 crystals with direct gaps over 1.2 eV, it missed the refractive index measured below the gap by 3% on average, while Abbe numbers were about a quarter too high, and absorption near the edge was often only half the measured."}, "notes": ["If p, d or f levels of Re form a band edge, spin–orbit coupling mixes them, which can brighten a weak or forbidden transition, though not one that parity forbids, and can shrink the spread between polarisations.", "The onsets share the error of HSE06's gap. In our tests on 35 oxides of early transition metals to which it gave over 4 eV, HSE06's gap was always wider than the measured one, mostly an edge of absorption, by 1.0 eV on average.", "Coordinates of k are in the reciprocal axes of the conventional cell.", "The remaining notes are on the crystal's structure and ground state.", "The gap in r²SCAN is typically 20 to 30% too narrow, by our tests."], "structure": {"cell": {"a": 9.921, "b": 7.909, "c": 7.313, "beta": 106.51}, "sites": [["Sr", "4i", 0.191, 0, 0.1184], ["Re", "4i", 0.3525, 0, 0.7336], ["O", "4i", 0.2757, 0, 0.4914], ["O", "4i", 0.4673, 0, 0.2209], ["O", "8j", 0.1973, 0.3234, 0.1612], ["F", "4i", 0.0258, 0, 0.8217]], "relaxed_in": "r²SCAN", "starting_structure": "a calculated one from the Alexandria database"}, "values": {"refractive_index_at_long_wavelengths": 1.69, "electronic_permittivity": 2.84, "refractive_index_at_589_nm": 1.71, "refractive_index_at_589_nm_by_polarisation": {"along b": 1.69, "at 7° from a": 1.72, "nearly perpendicular to the ab plane": 1.73}, "birefringence_at_long_wavelengths": 0.036, "birefringence_at_589_nm": 0.038, "abbe_number": 35, "onset_of_direct_absorption_at_1_per_μm_eV": 5.59, "onset_above_band_gap_eV": 0.2, "onset_of_direct_absorption_at_10_per_μm_eV": 5.94, "direct_absorption_at_589_nm_per_μm": 0, "efficiency_of_an_ideal_solar_cell_0.5_μm_thick_by_direct_absorption_percent": 0.0}, "ground_state": {"method": "r²SCAN", "program": "dft", "energy_above_hull_meV_per_atom": 81, "magnetic_order": "none"}, "notes_on_the_results": {"notes": ["Every transition is moved up by 1.36 eV, which makes the least direct gap 5.45 eV, as in HSE06. The band gap in HSE06 is 5.39 eV, and without phonons nothing is absorbed between the two.", "The transition across r²SCAN's least direct gap, at the zone-boundary point k = (0, 0, 0.5), is forbidden or nearly so: its Kane energy 2|p|²/m is under 0.01 eV. The first transition at that point whose mean Kane energy is 1 eV or more lies 0.85 eV higher.", "Some polarisation reaches 1 per μm at 5.57 eV, and at 5.77 eV all of them do, a spread of 0.20 eV. The first polarisation lies at 7° from a and the last at 33° from c, 81° apart. In between, the strongest absorption falls back to 1.6 per μm, at 5.72 eV.", "Up to 12 eV, the mean ε₂, smoothed by 0.1 eV, has peaks of 6.2 at 6.7 eV, 2.9 at 7.3 eV, 3.2 at 8.8 eV and 4.3 at 11.0 eV."]}, "run_times": {"this_property": ["HSE06 single point with band energies (14 atoms, 18 k-points, bands at 4 k-points): 6 s on 16 vCPUs (AMD EPYC).", "r²SCAN single point with independent-particle optics (14 atoms, 60 k-points, 30-point k-mesh for the optics, 130 bands, k·p interpolation between the k-points): 55 s on 4 vCPUs (Intel Xeon).", "r²SCAN single point with independent-particle optics (14 atoms, 60 k-points, 1 k-point for the optics, 49 empty bands): 24 s on 4 vCPUs (Intel Xeon).", "Together these used 6.9 vCPU-minutes."]}}